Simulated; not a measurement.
{"property": "migration barrier of a dopant or an impurity", "host": "ZrSiO4", "host_structure": "zircon-type", "guest": "As", "defect": "interstitial As", "charge": 3, "unpaired_electrons": 0, "choice_of_charge": "A rough first look in r²SCAN tried the charges +5, +3, +1 and −1. This one was taken as the lowest of those over part of the gap. It needn't be the stable one at a given Fermi level.", "definition": "The highest point of the lowest path that was found on which the guest can travel without end in at least one direction, counted from the defect's lowest form (a form is a relaxed local minimum), at a fixed charge and spin. As for diffusion in equilibrium, the path needn't pass through that form, though a guest that starts there has to get out of it first. The guest may take a host atom's site while that atom stays beside it (within 3.3 Å for the lowest form, unless the path has a lower one, and about 4.7 Å on the way, or 0.3 Å more in the larger cell). It leaves out the energy to form the defect, and any trapping at others.", "method": "Plane-wave PAW DFT in our DFT code, on the host's r²SCAN lattice, with the supercell fixed and all atoms free. Forms were relaxed from many starts and joined by climbing-image elastic bands, in r²SCAN at 420 eV, in 96 sites with one mean-value k-point. The search then went on from its low forms and hops in 324 sites with the Γ point. In all it took 140 relaxations and 103 bands in r²SCAN. r²SCAN's barrier is from single points on the deciding structures, at 520 eV with one mean-value k-point. HSE06's adds to each of those the change from r²SCAN to HSE06 in the 96-site cell, where both relaxed the forms and the bands. HSE06 had no search of its own. The barrier has no spin polarisation. Single points at 420 eV, with the searches' k-points, then tested the lowest form and the highest saddle against r²SCAN's triplet and, if that lay under 2.5 eV above, against a start with opposite spins. Warnings about magnetism can come from those. A charged cell has a uniform background, and no correction, which would nearly cancel in a barrier. There is no zero-point, thermal, spin–orbit or added dispersion term.", "known_errors": "Against measured barriers of interstitials, r²SCAN missed 13 in covalent semiconductors, mostly silicon, by 0.11 eV on average (at worst 0.75 too low); 5 of H, Li and He in TiO₂, SnO₂ and In₂O₃ by 0.42 eV on average (at worst 1.15 too low); and 10 loosely measured ones, most in nitrides, by 0.43 eV on average (at worst 1.15 too low). HSE06 did about as well. None was of a halogen or in HfO₂, ZrO₂ or Al₂O₃, and a measured barrier can include trapping or be along a harder direction. The search can miss a lower form or path. A second one, with other random starts and twice the effort, moved 3 of 97 barriers by over 0.1 eV. VASP, on the same structures, came within 0.02 eV of 18 r²SCAN barriers of closed-shell defects in hosts with a gap, on average, and 0.11 at worst.", "migration_barrier_eV": {"r2SCAN": 1.34, "HSE06": 1.38}, "r2SCAN_barrier_is_for_travel": "along [0 0 1]", "directions": {"about": "These are r²SCAN's as relaxed, and those by extent count from form A. Directions and planes are in the conventional cell, and stand for their equivalents, which together may span more dimensions than one path does. All but the lowest had a lighter search, and so are upper bounds.", "r2SCAN_barriers_by_extent_of_travel_eV": {"along [0 0 1]": 1.34, "in all three dimensions": 1.44}}, "path": {"about": "Structures and energies here are r²SCAN's as relaxed, before the final single points, and energies count from form A. A letter stands for all of a form's copies by symmetry, and a hop may be taken either way. Up to five of the lowest forms are listed, with those on the path. Other atoms than those named may lie well off their sites.", "forms": {"A": {"r2SCAN_energy_eV": 0.0, "is": "As 0.7 Å from a site of Zr, with a displaced Zr atom 2.6 Å from it. Nearest to the guest are 2 O at 1.75 Å and 2 O at 2.01 Å."}, "B": {"r2SCAN_energy_eV": 0.79, "is": "As between the sites. Nearest to the guest are 4 O at 1.88 to 2.02 Å."}, "C": {"r2SCAN_energy_eV": 0.82, "is": "As between the sites. Nearest to the guest are 3 O at 1.71 to 1.99 Å."}, "D": {"r2SCAN_energy_eV": 0.91, "is": "As between the sites. Nearest to the guest are 3 O at 1.72 to 1.91 Å."}, "E": {"r2SCAN_energy_eV": 1.06, "is": "As between the sites. Nearest to the guest are 3 O at 1.71 to 1.98 Å."}}, "hops": [{"hop": 1, "between": ["B", "B"], "largest_moves": "As by 1.6 Å", "r2SCAN_energies_along_it_eV": [0.79, 1.09, 1.34, 1.03, 0.79], "is_the_highest": true}], "a_sequence_of_hops_that_repeats": [1], "at_the_highest_saddle": "Nearest to the guest are 4 O at 1.90 to 2.10 Å.", "r2SCAN_top_of_the_lowest_path_found_that_passes_through_A_as_relaxed_eV": 2.36, "in_HSE06": "Its value is from another path than this one, which comes close in r²SCAN."}, "r2SCAN_as_relaxed_by_sites_in_the_supercell_eV": {"96": 1.27, "324": 1.34, "96, for the larger cell's form and saddle": 1.27}, "structures": {"about": "The cells are the host's r²SCAN ones. The atoms are those within 4.5 Å of the guest, in Å from it, as r²SCAN relaxed them. The saddle needn't lie beside the lowest form.", "space_group": "I4_1/amd (141)", "conventional_cell_ang": [[6.624, 0.0, 0.0], [0.0, 6.624, 0.0], [0.0, 0.0, 5.988]], "supercell_ang": [[-9.935, 9.935, 8.982], [9.935, -9.935, 8.982], [9.935, 9.935, -8.982]], "lowest_form": ["As 0.00 0.00 0.00", "O 1.68 -0.33 -0.39", "O -0.33 1.68 0.39", "O -0.33 0.67 -1.87", "O 0.67 -0.33 1.87", "Zr -1.86 -1.85 0.00", "O -0.74 -1.84 -1.89", "O -1.84 -0.75 1.90", "O -2.82 -0.19 -0.48", "O -0.19 -2.81 0.49", "Si -0.55 -0.57 -2.93", "Si -0.57 -0.55 2.94", "Si 2.89 -0.47 -1.53", "Si -0.47 2.89 1.53", "Zr -0.49 2.89 -1.56", "Zr 2.89 -0.49 1.56", "O 1.60 2.81 -1.08", "O 2.81 1.60 1.08", "O 2.84 0.73 -2.59", "O 0.73 2.84 2.59", "O 2.78 -2.57 1.06", "O -2.57 2.78 -1.06", "Si 2.82 2.82 0.00", "O 4.04 -0.52 -0.40", "O -0.52 4.04 0.41", "O 0.68 -0.62 -4.00", "O -0.62 0.68 4.00", "O 2.77 -1.73 -2.52", "O -1.73 2.77 2.53", "Zr -0.35 -4.03 -1.57", "Zr -4.03 -0.34 1.58", "O 1.65 -3.87 -1.11", "O -3.87 1.65 1.11", "Si -4.05 -0.40 -1.54", "Si -0.40 -4.05 1.55", "O -1.77 -0.45 -3.99", "O -0.44 -1.77 3.99", "O 0.71 2.83 -3.42", "O 2.83 0.71 3.43"], "highest_saddle": ["As 0.00 0.00 0.00", "O -1.64 -0.38 0.87", "O -0.38 -1.64 -0.87", "O -0.53 1.98 -0.44", "O 1.98 -0.53 0.45", "O 1.62 0.46 -1.83", "O 0.47 1.62 1.83", "Si -1.82 -1.82 0.00", "Zr 1.91 1.91 0.00", "O -1.60 0.46 -2.43", "Si -1.76 1.80 -1.53", "O 0.46 -1.60 2.43", "Si 1.80 -1.76 1.53", "Zr -1.76 1.90 1.56", "Zr 1.90 -1.76 -1.56", "O -2.92 1.77 -0.40", "O 1.77 -2.92 0.40", "O -2.88 -1.73 -1.15", "O -1.73 -2.88 1.15", "O 0.49 -1.62 -3.35", "O -1.62 0.49 3.35", "Si 1.67 1.67 -2.97", "Si 1.67 1.67 2.97", "Zr -1.66 -1.62 -3.08", "Zr -1.62 -1.67 3.08", "O 1.75 2.91 -1.91", "O 2.92 1.75 1.91", "O 1.70 3.85 0.43", "O 3.85 1.70 -0.43", "O -1.73 2.94 -2.64", "O 2.95 -1.73 2.64", "O -1.66 3.87 1.11", "O 3.87 -1.66 -1.10", "O 0.44 1.70 -4.02", "O 1.70 0.44 4.02"]}, "warnings_in_any_run_including_those_set_aside": {"cutoff_below_recommended": "The cutoff of 420 eV is below the recommended 500 eV.", "changed_orbitals": "An atom's p, d or f electrons moved to other orbitals or atoms between two SCF runs.", "neb_end_point": "The last end point is at least 0.105 eV higher than another geometry on the same side of the energy maximum, so the barrier from this end point is underestimated."}, "run_times": ["a first look at one charge, with several r²SCAN relaxations side by side, in our DFT code (97 atoms): 194 s on 16 vCPUs (AMD EPYC).", "a stretch of the search, which is many r²SCAN relaxations and elastic bands, in our DFT code, 4 runs (97 to 325 atoms): 1,622 to 6,370 s each on 16 vCPUs (AMD EPYC).", "r²SCAN single point, in our DFT code, 2 runs (97 atoms): 21 s each on 16 vCPUs (AMD EPYC).", "r²SCAN single point, at the higher cutoff and on the finer mesh, in our DFT code, 4 runs (325 atoms): 81 to 100 s each on 16 vCPUs (AMD EPYC).", "relaxations in r²SCAN and then in HSE06, in our DFT code (97 atoms): 83 s on 16 vCPUs (AMD EPYC).", "elastic bands in r²SCAN and then in HSE06, with their ends' relaxations, in our DFT code, 3 runs (97 atoms): 360 to 372 s each on 16 vCPUs (AMD EPYC).", "HSE06 single point, in our DFT code (97 atoms): 51 s on 16 vCPUs (AMD EPYC).", "r²SCAN single points that test a closed shell against spin-polarised states, in our DFT code, 3 runs (97 to 325 atoms): 45 to 239 s each on 16 vCPUs (AMD EPYC)."]}